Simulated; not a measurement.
{"formula": "C13H10BrF3N2O2", "space_group": "P-1", "property": "refractive index and optical absorption", "method": {"name": "r²SCAN+rVV10 by independent particles, moved to HSE06's gap, without excitons, local fields, phonons or spin–orbit coupling", "program": "dft", "known_error": "In our tests on three crystals of molecules or rare-gas atoms the refractive index was 6 to 9% too high, partly because their relaxed cells are denser than the measured ones."}, "notes": ["Local fields, which are strong in a molecule or a molecular ion, would lower the index most along its bonds, and can halve the birefringence, though they hardly changed a carbonate's.", "The onsets rest on HSE06's gap, which is too narrow in such crystals, and leave out excitons, which lower a real edge and so take back much of that error, or reverse it. In our two tests, that gap lay 0.3 and 0.4 eV above the measured edge of absorption.", "Coordinates of k are in the reciprocal axes of the conventional cell.", "The remaining notes are on the crystal's structure and ground state.", "In a crystal of molecules, the gap in r²SCAN+rVV10 was typically 35 to 45% narrower than by G₀W₀ in our tests."], "caution": "The crystal's structure or ground state is in some doubt; see the notes after the results.", "values": {"refractive_index_at_long_wavelengths": 1.78, "electronic_permittivity": 3.17, "refractive_index_at_589_nm": 1.85, "refractive_index_at_589_nm_by_polarisation": {"at 35° from b": 1.51, "at 48° from c": 1.85, "at 42° from a": 2.14}, "birefringence_at_long_wavelengths": 0.507, "birefringence_at_589_nm": 0.623, "abbe_number": 13, "onset_of_direct_absorption_at_1_per_μm_eV": 3.58, "onset_above_band_gap_eV": 0.08, "onset_of_direct_absorption_at_10_per_μm_eV": 3.79, "direct_absorption_at_589_nm_per_μm": 0, "efficiency_of_an_ideal_solar_cell_0.5_μm_thick_by_direct_absorption_percent": 1.0}, "structure": {"cell": {"a": 7.972, "b": 7.847, "c": 11.791, "alpha": 89.35, "beta": 75.73, "gamma": 63.63}, "sites": [["C", "2i", 0.006, 0.263, 0.4802], ["C", "2i", 0.0674, 0.8916, 0.3413], ["C", "2i", 0.0984, 0.465, 0.2162], ["C", "2i", 0.1295, 0.7666, 0.4242], ["C", "2i", 0.1181, 0.363, 0.3237], ["C", "2i", 0.2021, 0.9101, 0.2489], ["C", "2i", 0.2187, 0.7528, 0.9384], ["C", "2i", 0.2481, 0.8229, 0.8193], ["C", "2i", 0.2771, 0.2483, 0.3648], ["C", "2i", 0.3283, 0.6658, 0.4153], ["C", "2i", 0.399, 0.8042, 0.2403], ["C", "2i", 0.4647, 0.6838, 0.3238], ["C", "2i", 0.4868, 0.1815, 0.3271], ["H", "2i", 0.0861, 0.0264, 0.652], ["H", "2i", 0.0637, 0.8037, 0.9795], ["H", "2i", 0.155, 1.0062, 0.1841], ["H", "2i", 0.1772, 0.9791, 0.8241], ["H", "2i", 0.1983, 0.7654, 0.7577], ["H", "2i", 0.2814, 0.1004, 0.516], ["H", "2i", 0.2789, 0.8052, 0.9953], ["H", "2i", 0.2891, 0.5968, 0.9312], ["H", "2i", 0.3732, 0.5712, 0.4811], ["H", "2i", 0.3815, 0.3951, 0.6825], ["O", "2i", 0.4046, 0.9227, 0.6168], ["O", "2i", 0.4556, 0.7562, 0.7723], ["N", "2i", 0.0471, 0.6293, 0.6051], ["N", "2i", 0.2002, 0.1881, 0.4649], ["Br", "2i", 0.4201, 0.1776, 0.8915], ["F", "2i", 0.0654, 0.3674, 0.7581], ["F", "2i", 0.0802, 0.3608, 0.1328], ["F", "2i", 0.2453, 0.5025, 0.1661]], "relaxed_in": "r²SCAN+rVV10", "starting_structure": "a measured one from the Crystallography Open Database"}, "ground_state": {"method": "r²SCAN+rVV10", "program": "dft", "energy_above_hull_meV_per_atom": 284, "magnetic_order": "none"}, "notes_on_the_results": {"notes": ["Every transition is moved up by 0.69 eV, which makes the least direct gap 3.52 eV, as in HSE06. That is also its band gap, to within 0.02 eV.", "The transition across r²SCAN+rVV10's least direct gap, at the zone-boundary point k = (0.5, 0.5, 0), is forbidden or nearly so: its Kane energy 2|p|²/m is under 0.01 eV. The first transition at that point whose mean Kane energy is 1 eV or more lies 0.35 eV higher.", "Some polarisation reaches 1 per μm at 3.54 eV, and at 4.78 eV all of them do, a spread of 1.23 eV. The first polarisation lies at 33° from a and the last at 35° from b, 87° apart.", "Up to 11 eV, the mean ε₂, smoothed by 0.1 eV, has 7 peaks, of which the lowest in energy and the most prominent are 5.5 at 4.0 eV, 2.2 at 5.0 eV, 2.7 at 6.2 eV and 1.4 at 7.9 eV.", "The remaining notes are on the crystal's structure and ground state.", "The crystal's relaxation moved far from the starting structure.", "Its volume ends 9% smaller than in the measured structure from which it began. The calculation leaves out thermal and zero-point expansion."]}, "run_times": {"this_property": ["HSE06 single point with band energies (62 atoms, 18 k-points, bands at 6 k-points): 51 s on 32 vCPUs (Intel Xeon).", "r²SCAN+rVV10 single point with independent-particle optics (62 atoms, 32 k-points, 264 bands, k·p interpolation between the k-points): 86 s on 16 vCPUs (Intel Xeon).", "r²SCAN+rVV10 single point with independent-particle optics (62 atoms, 32 k-points, 1 k-point for the optics, 88 empty bands): 72 s on 16 vCPUs (Intel Xeon).", "Together these used 69 vCPU-minutes."]}}